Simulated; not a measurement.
{"formula": "CsTl2CuBr5", "space_group": "I422", "property": "magnetic ground state among collinear orders", "method": {"name": "r²SCAN+U+rVV10 (U = 3 eV on Cu)", "program": "dft", "known_error": "It can choose the wrong order, or give one to a crystal that really has none, and on three antiferromagnets of divalent Cu in our tests, r²SCAN with a U made the strongest coupling 1.3 to 1.9 times the measured one. Its competing phases and elements may have used any of our builds. Put on one zero, their energies agreed within 0.13 meV per atom in nine of ten, but about one magnetic run in fifty ended in another state."}, "notes": ["The moments are spins alone, and a site's is that within a sphere whose radius is about 0.4 of its atom's shortest bond.", "A label such as Br2 counts that element's sites, in the structure's order.", "The values with spin–orbit coupling rest on a further run, with no atom moved and the spins started along c. All the others leave it out.", "In our tests on five chlorides and bromides, the gap in r²SCAN with a U was up to 1.5 eV too narrow.", "Where Cu is beyond divalent, the gap and the moments can be false: r²SCAN with a U gave both to LaCuO₃, whose films are paramagnetic metals (Wang et al., arXiv:2504.07369, 2025).", "With a U, an order of the d orbitals can distort a crystal far more than it really does."], "caution": "Some of these results are doubtful; see the notes after them.", "structure": {"cell": {"a": 8.79, "c": 14.93}, "sites": [["Cs", "2a", 0, 0, 0], ["Cs", "2b", 0, 0, 0.5], ["Tl", "8j", 0.162, 0.662, 0.25], ["Cu", "4c", 0, 0.5, 0], ["Br", "4e", 0, 0, 0.2575], ["Br", "16k", 0.135, 0.3448, 0.1047]], "relaxed_in": "r²SCAN+U+rVV10 (U = 3 eV on Cu)", "starting_structure": "a calculated one from the Alexandria database"}, "values": {"magnetic_order": "antiferromagnetic", "kind_of_order_is_decided_in_this_method": true, "net_moment_μB_per_formula_unit": 0.0, "site_moments_μB": {"Cu": [0.41, -0.41], "Br2": [0.06, -0.06]}, "with_spin_orbit": {"sizes_of_spin_moments_μB": {"Cu": 0.39}}, "without_it_on_the_same_k_points": {"sizes_of_spin_moments_μB": {"Cu": 0.41}}, "list_of_orders": [{"order": "the ground state's order (spins opposed in half of the Cu–Cu pairs at 6.22 Å and all at 7.48 Å)", "energy_meV_per_magnetic_atom": -9.7}, {"order": "spins opposed in none of the Cu–Cu pairs at 6.22 Å and all at 7.48 Å", "energy_meV_per_magnetic_atom": -7.4}, {"order": "spins opposed in all of the Cu–Cu pairs at 6.22 Å and all at 7.48 Å", "energy_meV_per_magnetic_atom": -7.3}, {"order": "spins opposed in half of the Cu–Cu pairs at 6.22 Å and half at 7.48 Å", "energy_meV_per_magnetic_atom": -5.4}, {"order": "parallel spins", "energy_meV_per_magnetic_atom": 0}]}, "ground_state": {"method": "r²SCAN+U+rVV10", "program": "dft", "energy_above_hull_meV_per_atom": 22}, "notes_on_the_results": {"notes": ["By their coarse meshes of k-points, the list's energies can be several meV off.", "The crystal's relaxation began in space group I4/mcm with 18 atoms in the primitive cell, and didn't keep that symmetry.", "Spins are opposed in half of the Cu–Cu pairs at 6.22 Å and in all at 7.46 Å. With its spins parallel, the net moment is 1.00 μB per formula unit, which counts the spin outside the spheres too.", "This is the lowest state found from eight collinear starts. The list's distances and energies, per Cu, are from rougher runs with fewer k-points, on the structure relaxed from parallel spins. With the two compared states relaxed and with the full k-points, this state lies 9.8 meV per Cu below parallel spins. The list leaves out further states, from −3.4 up.", "The electrons with a U may settle in several states, and this is the lowest that a search found in this cell. The orbitals with a U have less symmetry than the starting structure, and the atoms were free to follow. A run that starts from free atoms' orbitals, with high parallel spins, ends instead in a metal. That lies 5 meV per atom above the lowest state that a search of the orbitals finds, with both on a starting guess that a learned potential had relaxed and DFT hadn't.", "The ground state's band edges weren't searched for again with spin–orbit coupling, so its gap with that may be too wide."]}}